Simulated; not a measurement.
{"material": "amorphous Al₀.₇Ge₀.₃O₁.₆₅ on Ge", "family": "amorphous insulators on silicon, germanium and other cubic channels", "design": {"channel": "Ge", "host": "Al", "guest": "Ge", "share": 0.3, "nitrogen": 0}, "what": "one cell of amorphous Al₀.₇Ge₀.₃O₁.₆₅", "formula": "Al32Ge14O76", "method": "Quenched from the melt with the learned potential PET-MAD, which also gave the vibrations, and relaxed with its cell in r²SCAN (our DFT code). The gap with vibrations is from one snapshot, so its difference from the gap at rest is noisy. A gap is at Γ. It passes over one filled level for every 20 anions, and up to as many empty ones that are spread over fewer than ten atoms. Our DFT code is version 0.2.0, and VASP is version 6.6.1, in our patched build r10. PET-MAD gives forces in two ways, as the gradient of its energy and by a quicker direct prediction, which needn't agree with it. This cell was quenched with the gradient, and the glasses in the method's own check against measurements with the direct forces. The optical permittivity is from r²SCAN in VASP.", "check_against_measurements": {"summary": "This method failed its check, against internal photoemission from one group on 12 channels and photoemission from seven groups on silicon. Between channels, a change in the insulator's conduction edge over the channel's valence edge was 0.68 eV off (root mean square), where 0.5 was allowed and predicting no change gives 0.70. A change of insulator was 0.69 eV off for electrons, against 0.64, and 0.87 for holes, against 0.92. Without silica, both were about twice as far off as predicting no change. Against internal photoemission, the conduction edges of insulators other than silica lay 0.5 eV too low on silicon, on average, and 0.5 eV too high on germanium. Barriers for holes were 0.7 eV too high on average, and Al₂O₃'s and HfO₂'s on silicon 0.9 to 2.3 eV too high. Nine of the alloy channels weren't compared, SiGe among them. The channel's gap, which the barrier for electrons subtracts, is unchecked, as are the density, the permittivity and the bonds.", "properties": {}}, "caveats": ["By our own rule, a cell is partly crystallised if its cations' strongest Bragg peak is over half a perfect crystal's. Glassy ones have 0.15 to 0.4 of it, and some lie between.", "The hybrid's gaps of these glasses can miss those of real films by about 2 eV either way. Silica's is 9.9 eV against a measured 8.9 (Afanas'ev and Stesmans, 2000)."], "quench_ps": 14.1, "partly_crystallised": false, "density_g_cm3": 3.158, "optical_permittivity_zz": 2.553, "gap_ev": {"r2scan": 3.96, "hse06": 5.114, "dielectric_dependent_pbe0": 7.34, "dielectric_dependent_pbe0_with_vibrations": 6.964}, "cations": {"Al": {"anions_around": 4.344, "median_bond_angstrom": 1.795}, "Ge": {"anions_around": 4.357, "median_bond_angstrom": 1.763}}, "largest_force_left_ev_angstrom": 0.023, "structure_from_learned_potential": {"lattice_angstrom": [[11.582, 0.0, 0.0], [0.0, 11.582, 0.0], [0.0, 0.0, 11.582]], "sites_fractional": [["O", 0.0973, 0.8591, 0.8318], ["O", 0.7927, 0.7807, 0.4196], ["O", 0.4208, 0.5621, 0.4237], ["Ge", 0.3656, 0.5817, 0.577], ["Ge", 0.8373, 0.8335, 0.0501], ["Al", 0.7665, 0.4636, 0.6613], ["Al", 0.0855, 0.7448, 0.9416], ["O", 0.4008, 0.4509, 0.6427], ["O", 0.3356, 0.0726, 0.3891], ["O", 0.1684, 0.9047, 0.047], ["Al", 0.7214, 0.7107, 0.2846], ["Al", 0.3246, 0.1504, 0.8527], ["Ge", 0.703, 0.8976, 0.4607], ["Ge", 0.6048, 0.5591, 0.9042], ["O", 0.7194, 0.8893, 0.9806], ["O", 0.914, 0.7543, 0.9427], ["Al", 0.3442, 0.6391, 0.8616], ["O", 0.2427, 0.4862, 0.263], ["Al", 0.0864, 0.5724, 0.5374], ["O", 0.8752, 0.371, 0.6021], ["O", 0.878, 0.7688, 0.6666], ["Al", 0.765, 0.107, 0.3629], ["Al", 0.0897, 0.2058, 0.8522], ["O", 0.1113, 0.285, 0.268], ["Al", 0.0547, 0.0105, 0.105], ["Al", 0.3703, 0.573, 0.279], ["Al", 0.9408, 0.5136, 0.3621], ["Ge", 0.5447, 0.9167, 0.2356], ["O", 0.5459, 0.4195, 0.8611], ["O", 0.5955, 0.6958, 0.3903], ["O", 0.9108, 0.1584, 0.3734], ["O", 0.5015, 0.6587, 0.589], ["Al", 0.834, 0.1884, 0.1018], ["O", 0.4133, 0.8876, 0.0964], ["O", 0.9516, 0.6147, 0.4796], ["O", 0.4794, 0.2305, 0.5443], ["O", 0.5648, 0.2919, 0.0683], ["Al", 0.9818, 0.3804, 0.7198], ["O", 0.2932, 0.3204, 0.4361], ["O", 0.3741, 0.3967, 0.0255], ["O", 0.2491, 0.5097, 0.867], ["O", 0.7828, 0.5694, 0.311], ["Al", 0.2866, 0.7974, 0.083], ["Al", 0.4678, 0.2989, 0.9519], ["Al", 0.8701, 0.2644, 0.4896], ["Al", 0.8372, 0.6911, 0.5456], ["O", 0.4838, 0.6455, 0.9013], ["Ge", 0.1763, 0.9754, 0.8928], ["O", 0.7286, 0.5841, 0.5714], ["O", 0.8723, 0.3311, 0.0974], ["O", 0.103, 0.7405, 0.6143], ["O", 0.7586, 0.0164, 0.7617], ["O", 0.1276, 0.108, 0.4902], ["O", 0.2564, 0.7298, 0.9467], ["Al", 0.6083, 0.3023, 0.5178], ["O", 0.0906, 0.4858, 0.6637], ["Al", 0.8487, 0.0315, 0.646], ["Al", 0.5908, 0.2031, 0.1975], ["Ge", 0.2373, 0.4005, 0.9724], ["O", 0.5893, 0.8727, 0.5519], ["O", 0.7762, 0.1313, 0.9755], ["O", 0.3959, 0.1606, 0.9971], ["O", 0.0776, 0.0793, 0.9557], ["O", 0.5352, 0.0506, 0.1529], ["O", 0.1226, 0.4462, 0.0607], ["Al", 0.8785, 0.6131, 0.863], ["O", 0.22, 0.2657, 0.905], ["O", 0.7349, 0.1521, 0.2172], ["O", 0.4955, 0.23, 0.3104], ["O", 0.9377, 0.9185, 0.1139], ["O", 0.355, 0.8151, 0.5449], ["O", 0.9697, 0.1341, 0.1417], ["Ge", 0.3954, 0.2087, 0.419], ["O", 0.7198, 0.2214, 0.4592], ["O", 0.7214, 0.6182, 0.8354], ["O", 0.2841, 0.6767, 0.1856], ["Al", 0.0125, 0.83, 0.6973], ["Al", 0.732, 0.4293, 0.3387], ["O", 0.9953, 0.9796, 0.6657], ["O", 0.3322, 0.9906, 0.8963], ["Al", 0.9386, 0.6268, 0.1168], ["O", 0.6378, 0.3678, 0.6571], ["O", 0.4861, 0.525, 0.2023], ["O", 0.2925, 0.6445, 0.715], ["O", 0.0691, 0.2474, 0.7045], ["O", 0.7955, 0.0033, 0.5056], ["Al", 0.0566, 0.119, 0.6206], ["Al", 0.4947, 0.366, 0.7219], ["O", 0.6562, 0.5264, 0.0427], ["Ge", 0.452, 0.0162, 0.0137], ["Al", 0.1582, 0.5764, 0.7602], ["Al", 0.0248, 0.1661, 0.2771], ["Al", 0.215, 0.7774, 0.518], ["O", 0.0792, 0.6822, 0.0814], ["O", 0.9088, 0.1603, 0.597], ["O", 0.6204, 0.4344, 0.4419], ["Ge", 0.485, 0.7908, 0.4752], ["Al", 0.9666, 0.4005, 0.0117], ["O", 0.8675, 0.3813, 0.3812], ["O", 0.1935, 0.0905, 0.7776], ["Al", 0.1538, 0.5741, 0.1665], ["O", 0.0102, 0.5564, 0.2335], ["O", 0.8763, 0.4911, 0.7663], ["O", 0.1681, 0.8718, 0.4128], ["O", 0.9067, 0.5387, 0.9988], ["O", 0.6639, 0.3593, 0.2297], ["Al", 0.5878, 0.577, 0.4871], ["Ge", 0.7097, 0.0205, 0.9025], ["O", 0.5575, 0.0271, 0.9044], ["O", 0.1215, 0.0434, 0.257], ["O", 0.657, 0.9874, 0.3441], ["Ge", 0.1944, 0.0161, 0.3916], ["O", 0.8269, 0.7205, 0.1571], ["O", 0.6442, 0.8134, 0.1983], ["Ge", 0.1831, 0.3782, 0.3544], ["Ge", 0.5793, 0.4359, 0.1325], ["O", 0.4478, 0.8651, 0.3399], ["O", 0.0789, 0.4552, 0.4323], ["O", 0.4306, 0.2508, 0.803], ["O", 0.0019, 0.3334, 0.8797], ["O", 0.2295, 0.6194, 0.4992], ["O", 0.0459, 0.6402, 0.8345]]}, "structure_after_r2scan": {"lattice_angstrom": [[11.615, -0.204, 0.137], [-0.204, 11.556, 0.326], [0.137, 0.326, 12.144]], "sites_fractional": [["O", 0.083, 0.867, 0.8383], ["O", 0.8094, 0.7862, 0.4202], ["O", 0.3712, 0.6748, 0.3479], ["Ge", 0.3739, 0.6028, 0.6085], ["Ge", 0.8183, 0.8113, 0.0401], ["Al", 0.7711, 0.4603, 0.6582], ["Al", 0.066, 0.7385, 0.9327], ["O", 0.4008, 0.4712, 0.6823], ["O", 0.3407, 0.076, 0.4054], ["O", 0.1557, 0.9142, 0.0419], ["Al", 0.7464, 0.7174, 0.2865], ["Al", 0.3229, 0.162, 0.862], ["Ge", 0.7073, 0.8858, 0.4738], ["Ge", 0.5961, 0.5704, 0.9054], ["O", 0.7022, 0.8705, 0.9756], ["O", 0.8978, 0.7414, 0.9373], ["Al", 0.332, 0.6491, 0.8656], ["O", 0.2305, 0.4905, 0.2476], ["Al", 0.1012, 0.5301, 0.5332], ["O", 0.8771, 0.3689, 0.605], ["O", 0.8968, 0.7656, 0.6493], ["Al", 0.7545, 0.133, 0.3607], ["Al", 0.0862, 0.2096, 0.8497], ["O", 0.1068, 0.2742, 0.2654], ["Al", 0.0295, 0.0014, 0.0782], ["Al", 0.3559, 0.5897, 0.2406], ["Al", 0.9561, 0.5152, 0.3628], ["Ge", 0.5863, 0.9347, 0.2502], ["O", 0.558, 0.424, 0.8692], ["O", 0.6138, 0.6697, 0.3548], ["O", 0.9027, 0.1581, 0.3763], ["O", 0.4941, 0.5967, 0.5203], ["Al", 0.8382, 0.1731, 0.1135], ["O", 0.3972, 0.8861, 0.0794], ["O", 0.9833, 0.6092, 0.4782], ["O", 0.4762, 0.2414, 0.5321], ["O", 0.5586, 0.3066, 0.0814], ["Al", 0.9747, 0.3806, 0.7275], ["O", 0.3086, 0.3282, 0.4029], ["O", 0.3687, 0.4064, 0.0084], ["O", 0.23, 0.5255, 0.862], ["O", 0.8129, 0.5809, 0.3333], ["Al", 0.2701, 0.8045, 0.0608], ["Al", 0.4704, 0.3084, 0.9601], ["Al", 0.8697, 0.2646, 0.4945], ["Al", 0.8684, 0.6922, 0.5337], ["O", 0.4747, 0.6505, 0.8898], ["Ge", 0.1675, 0.9822, 0.8916], ["O", 0.751, 0.5866, 0.5681], ["O", 0.896, 0.3082, 0.0973], ["O", 0.1239, 0.743, 0.6516], ["O", 0.7756, 0.0345, 0.792], ["O", 0.1411, 0.1264, 0.5164], ["O", 0.2398, 0.7435, 0.9322], ["Al", 0.6099, 0.3087, 0.5235], ["O", 0.0854, 0.4871, 0.6727], ["Al", 0.8431, 0.0273, 0.6653], ["Al", 0.5813, 0.1944, 0.1867], ["Ge", 0.2328, 0.4079, 0.9583], ["O", 0.5882, 0.8042, 0.515], ["O", 0.7692, 0.1114, 0.0059], ["O", 0.3995, 0.164, 0.0032], ["O", 0.0588, 0.0818, 0.9477], ["O", 0.5434, 0.0465, 0.1519], ["O", 0.1197, 0.4418, 0.0509], ["Al", 0.8697, 0.6016, 0.8636], ["O", 0.216, 0.2699, 0.9045], ["O", 0.7271, 0.169, 0.221], ["O", 0.511, 0.2245, 0.3069], ["O", 0.9208, 0.9007, 0.0895], ["O", 0.3782, 0.7647, 0.5454], ["O", 0.9655, 0.1023, 0.1612], ["Ge", 0.4049, 0.2134, 0.4111], ["O", 0.7181, 0.2233, 0.4696], ["O", 0.719, 0.623, 0.838], ["O", 0.2711, 0.6691, 0.14], ["Al", 0.0176, 0.8342, 0.7006], ["Al", 0.7475, 0.4389, 0.3355], ["O", 0.992, 0.9834, 0.677], ["O", 0.3245, 0.0045, 0.9], ["Al", 0.926, 0.6053, 0.1107], ["O", 0.6336, 0.3751, 0.6554], ["O", 0.4644, 0.4977, 0.2139], ["O", 0.3013, 0.6654, 0.7248], ["O", 0.0507, 0.2456, 0.7112], ["O", 0.7569, 0.9729, 0.5683], ["Al", 0.0484, 0.1249, 0.6274], ["Al", 0.5014, 0.3818, 0.7386], ["O", 0.6268, 0.5557, 0.045], ["Ge", 0.4449, 0.0155, 0.0118], ["Al", 0.1462, 0.6068, 0.7433], ["Al", 0.0232, 0.1474, 0.2861], ["Al", 0.228, 0.7667, 0.5434], ["O", 0.0618, 0.673, 0.0673], ["O", 0.9031, 0.1521, 0.5914], ["O", 0.6393, 0.4351, 0.4384], ["Ge", 0.4769, 0.7474, 0.4217], ["Al", 0.9713, 0.3931, 0.0051], ["O", 0.8744, 0.3821, 0.3869], ["O", 0.1918, 0.1035, 0.7868], ["Al", 0.1436, 0.5664, 0.1458], ["O", 0.0057, 0.5429, 0.2235], ["O", 0.864, 0.4825, 0.7687], ["O", 0.1803, 0.8856, 0.4738], ["O", 0.8958, 0.5221, 0.9964], ["O", 0.6939, 0.4054, 0.2138], ["Al", 0.633, 0.58, 0.4756], ["Ge", 0.7073, 0.0157, 0.9189], ["O", 0.5575, 0.0323, 0.9127], ["O", 0.1179, 0.0356, 0.3061], ["O", 0.6774, 0.996, 0.3646], ["Ge", 0.1958, 0.028, 0.4258], ["O", 0.814, 0.6951, 0.1469], ["O", 0.692, 0.8443, 0.2105], ["Ge", 0.187, 0.3691, 0.3348], ["Ge", 0.5772, 0.4492, 0.1416], ["O", 0.4733, 0.8782, 0.3301], ["O", 0.0899, 0.4374, 0.4247], ["O", 0.4356, 0.2607, 0.8153], ["O", 0.0033, 0.3368, 0.8773], ["O", 0.2354, 0.6028, 0.5325], ["O", 0.0304, 0.6389, 0.8311]]}, "run_times": ["r²SCAN and HSE06 on the channel's crystal in our DFT code (8 atoms): 44 s on 16 vCPUs (Intel Xeon).", "melt and quench of the insulator on the channel with PET-MAD, 10 runs (255 atoms): 673 to 1,696 s each on 16 vCPUs (AMD EPYC, Intel Xeon).", "r²SCAN relaxation of the stack in our DFT code, 10 runs (255 atoms): 208 to 568 s each on 16 vCPUs (AMD EPYC, Intel Xeon).", "melt, quench and vibrations of the glass with PET-MAD, on its energy's gradient, 6 runs (122 atoms): 2,805 to 4,140 s each on 4 vCPUs (AMD EPYC, Intel Xeon).", "r²SCAN relaxation of the glass in our DFT code, 6 runs (122 atoms): 153 to 290 s each on 16 vCPUs (AMD EPYC, Intel Xeon).", "levels of the glass in our DFT code, once with HSE06 and twice with dielectric-dependent PBE0, 6 runs (122 atoms): 245 to 768 s each on 16 vCPUs (AMD EPYC, Intel Xeon)."]}